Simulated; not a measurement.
{"formula": "Cu3NbSe4", "space_group": "P-43m", "property": "relaxed structure and ground state", "method": {"name": "AM05", "program": "VASP 6.6.1", "in_general": "The crystal is relaxed with density functional theory in VASP, a plane-wave PAW code, using AM05, a GGA functional, with spin. DFT starts from a learned potential's guess (PET-MAD or PET-OMat) where that lies near the starting structure, and from the starting structure too where the guess goes far. A few collinear magnetic orders are tried wherever a moment survives, and the relaxation keeps the starting symmetry unless such an order lowers it. All this is at 0 K, for perfectly ordered crystals, without zero-point energy, spin–orbit coupling, a Hubbard U or long-range dispersion forces. VASP gives the energies, forces and stresses, and our own optimiser moves the atoms and the cell, with the stress corrected for the finite cutoff."}, "values": {"volume_Å3_per_atom": 22.24, "density_g_per_cm3": 5.59, "formation_energy_eV_per_atom": -0.497, "band_gap_eV": 1.38, "least_direct_gap_eV": 1.84, "magnetic_order": "none"}, "structure": {"cell": {"a": 5.624}, "sites": [["Cu", "3c", 0, 0.5, 0.5], ["Nb", "1b", 0.5, 0.5, 0.5], ["Se", "4e", 0.2498, 0.2498, 0.2498]], "relaxed_in": "AM05", "starting_structure": "a calculated one from the Materials Project", "before_relaxation": {"space_group": "P-43m", "cell": {"a": 5.665}, "sites": [["Cu", "3c", 0, 0.5, 0.5], ["Nb", "1b", 0.5, 0.5, 0.5], ["Se", "4e", 0.2499, 0.2499, 0.2499]]}}, "notes_on_the_results": {"notes": ["Relaxed Cu₃NbSe₄: space group P-43m, 8 atoms in the primitive cell, 22.24 Å³ per atom, 5.59 g/cm³", "Neighbours: Cu has 4 Se at 2.44 Å and 2 Nb at 2.81 Å [CuSe₄ tetrahedron]. Nb has 4 Se at 2.44 Å and 6 Cu at 2.81 Å [NbSe₄ tetrahedron]. Se has 3 Cu at 2.44 Å and 1 Nb at 2.44 Å. The shortest Cu–Cu distance is 3.98 Å.", "Formation energy: −0.497 eV per atom, from fcc Cu (space group Fm-3m), bcc Nb (space group Im-3m) and trigonal Se (space group P3_121).", "Magnetism: no moments survive from a start with parallel spins.", "Band gap (AM05): 1.38 eV, indirect, from R to X. The least direct gap is 1.84 eV, at X."]}, "run_times": {"this_calculation": ["VASP, AM05 single point, 2 runs (8 atoms): 17 s (32 k-points, spin-polarised, light settings) and 19 s (108 k-points) on 16 vCPUs (Intel Xeon).", "The learned potential PET-OMat, finite-difference Hessian to precondition DFT's relaxation (8 atoms): 10 s on 4 vCPUs (AMD EPYC).", "VASP, AM05 relaxation (8 atoms, 32 k-points, 3 steps): 40 s on 16 vCPUs (Intel Xeon).", "VASP, AM05 single point with band energies (8 atoms, 54 k-points, bands at 66 k-points): 58 s on 16 vCPUs (Intel Xeon).", "Together these used 36 vCPU-minutes."]}}